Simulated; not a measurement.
{"formula": "BaSnGe3O9", "space_group": "P-6c2", "property": "band gap", "method": {"name": "HSE06, without phonons or spin–orbit coupling, but for the values that name the coupling", "program": "dft"}, "notes": ["The change that spin–orbit coupling makes to the gap is from HSE06 made self-consistent with it."], "values": {"band_gap_eV": 4.88, "gap_type": "indirect", "valence_top_at": "M", "conduction_bottom_at": "Γ", "least_direct_gap_eV": 5.0, "least_direct_gap_at": "Γ", "band_gap_with_spin_orbit_eV": 4.88, "least_direct_gap_with_spin_orbit_eV": 4.99}, "structure": {"cell": {"a": 6.927, "c": 10.302}, "sites": [["Ba", "2a", 0, 0, 0], ["Sn", "2c", "1/3", "2/3", 0], ["Ge", "6k", 0.4453, 0.0389, 0.25], ["O", "6k", 0.3979, 0.268, 0.25], ["O", "12l", 0.0989, 0.4092, 0.1091]], "relaxed_in": "r²SCAN", "starting_structure": "a measured one from the Crystallography Open Database"}, "ground_state": {"method": "r²SCAN", "program": "dft", "energy_above_hull_meV_per_atom": 7, "band_gap_eV": 3.72, "band_gap_with_spin_orbit_eV": 3.71, "magnetic_order": "none"}, "notes_on_the_results": {"on_the_method": {"known_error": "In our tests on crystals other than halides to which it gave 4 to 6 eV, HSE06 missed 14 measured band gaps by 0.4 eV on average, nearly always too narrow, and 28 edges of absorption by as much, either way."}}, "run_times": {"this_property": ["HSE06 single point with band energies (28 atoms, 18 k-points, bands at 1 k-point): 37 s on 16 vCPUs (AMD EPYC).", "HSE06+SOC single point with band energies (28 atoms, 18 k-points, bands at 1 k-point): 5.2 min on 16 vCPUs (AMD EPYC).", "Together these used 93 vCPU-minutes."]}}